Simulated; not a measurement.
{"formula": "C10H28Cl4P4Si", "space_group": "P-1", "property": "relaxed structure and formation energy", "method": {"name": "r²SCAN+rVV10", "program": "dft", "known_error": "On molecular and organic crystals with hydrogen in our tests, none with a Hubbard U, it put 14 formation energies 0.1 eV per atom below their measured enthalpies, and made volumes 5% too small, on average. Its competing phases and elements may have used any of our builds. Put on one zero, their energies agreed within 0.13 meV per atom in nine of ten, but about one magnetic run in fifty ended in another state."}, "notes": ["A learned potential took the relaxation's first steps, and DFT finished it. No distortion of lower symmetry was looked for, except any that an order of spins or orbitals brings, so the crystal may be unstable against one.", "The hull is built from a list of measured and predicted phases of these elements, in the same method. Most of those were relaxed by a learned potential and then loosely by DFT, which in a few left the potential's cell as it was.", "The formation energy leaves out zero-point energy, which matters with so much hydrogen.", "The cohesive energy is relative to free atoms, and not to free molecules.", "The groups are judged by their atoms' distances, and leave out bonds to metals.", "A label such as C1 counts that element's sites, in the structure's order.", "Our list of phases has no other structure of this formula, so none was compared.", "In a crystal of molecules, the gap in r²SCAN+rVV10 was typically 35 to 45% narrower than by G₀W₀ in our tests."], "structure": {"cell": {"a": 6.585, "b": 8.539, "c": 8.982, "alpha": 90.1, "beta": 89.89, "gamma": 87.19}, "sites": [["Si", "1a", 0, 0, 0], ["C", "2i", 0.0193, 0.3613, 0.8247], ["C", "2i", 0.1864, 0.6594, 0.5517], ["C", "2i", 0.2753, 0.8427, 0.3008], ["C", "2i", 0.3536, 0.6851, 0.0209], ["C", "2i", 0.4287, 0.2202, 0.4785], ["P", "2i", 0.1568, 0.7875, 0.1282], ["P", "2i", 0.3873, 0.6747, 0.4109], ["H", "2i", 0.0463, 0.6229, 0.5005], ["H", "2i", 0.0989, 0.3953, 0.9248], ["H", "2i", 0.066, 0.537, 0.2215], ["H", "2i", 0.1307, 0.315, 0.7442], ["H", "2i", 0.1554, 0.7704, 0.6101], ["H", "2i", 0.1658, 0.9152, 0.366], ["H", "2i", 0.2368, 0.5705, 0.6325], ["H", "2i", 0.293, 0.6547, 0.9122], ["H", "2i", 0.3112, 0.175, 0.5504], ["H", "2i", 0.3571, 0.3022, 0.3991], ["H", "2i", 0.3977, 0.9175, 0.2682], ["H", "2i", 0.4032, 0.5794, 0.0816], ["H", "2i", 0.4813, 0.7599, 0.0047], ["H", "2i", 0.4975, 0.8768, 0.5837], ["Cl", "2i", 0.1489, 0.1753, 0.1426], ["Cl", "2i", 0.2549, 0.0058, 0.8356]], "relaxed_in": "r²SCAN+rVV10", "before_relaxation": {"source": "a measured one from the Crystallography Open Database", "space_group": "P-1", "cell": {"a": 6.717, "b": 8.697, "c": 8.915, "alpha": 88.95, "beta": 89.75, "gamma": 86.67}, "sites": [["Si", "1a", 0, 0, 0], ["C", "2i", 0.0034, 0.3588, 0.823], ["C", "2i", 0.1927, 0.6578, 0.5552], ["C", "2i", 0.2802, 0.8428, 0.3007], ["C", "2i", 0.3584, 0.6933, 0.0188], ["C", "2i", 0.4314, 0.223, 0.4745], ["P", "2i", 0.1638, 0.7906, 0.1278], ["P", "2i", 0.3905, 0.6759, 0.4137], ["H", "2i", 0.0716, 0.6258, 0.5066], ["H", "2i", 0.0738, 0.3889, 0.913], ["H", "2i", 0.0736, 0.5515, 0.2189], ["H", "2i", 0.1004, 0.3198, 0.7485], ["H", "2i", 0.1646, 0.7574, 0.6029], ["H", "2i", 0.1794, 0.8999, 0.3629], ["H", "2i", 0.2364, 0.5806, 0.6313], ["H", "2i", 0.3038, 0.6627, 0.9228], ["H", "2i", 0.3273, 0.1849, 0.5403], ["H", "2i", 0.3707, 0.2941, 0.399], ["H", "2i", 0.3867, 0.9134, 0.2765], ["H", "2i", 0.4111, 0.6015, 0.0741], ["H", "2i", 0.4659, 0.7629, 0.0004], ["H", "2i", 0.4987, 0.8639, 0.5756], ["Cl", "2i", 0.1443, 0.1693, 0.1392], ["Cl", "2i", 0.2429, 0.0109, 0.8317]]}}, "values": {"formation_energy_eV_per_atom": -0.326, "energy_above_hull_meV_per_atom": 34, "cohesive_energy_eV_per_atom": 3.87, "band_gap_eV": 3.78, "gap_is_direct": false, "least_direct_gap_eV": 3.84, "density_g_per_cm3": 1.46, "volume_Å3_per_atom": 10.73, "magnetic_order": "none", "covalent_groups_of_non_metals_per_formula_unit": {"C10H28Cl4P4Si": 1}, "dimensions_of_bonding": 0, "is_polar": false, "nearest_neighbours_Å": {"C–H": 1.09, "C–P": 1.8, "Si–Cl": 2.23}, "neighbours": {"Si": "4 Cl (2 at 2.23 and 2 at 2.24 Å) and 2 P at 2.35 Å [SiCl₄P₂ octahedron]", "C1, C2, C4 and C5": "3 H at 1.09 Å and 1 P at 1.80 to 1.84 Å", "C3": "2 H at 1.09 Å (107° apart) and 2 P at 1.81 and 1.87 Å (P–C–P 114°)", "P1": "3 C (1 at 1.80 and 2 at 1.81 Å) and 1 Si at 2.35 Å", "P2": "3 C (2 at 1.84 and 1 at 1.87 Å)", "H1, H2, H3, H4, H5, H6, H7, H8, H9, H10, H11, H12, H13 and H14": "1 C at 1.09 Å", "Cl1 and Cl2": "1 Si at 2.23 to 2.24 Å"}, "lowest_mixture_of_other_formulas": [{"formula": "C4H12PCl", "space_group": "P6_3mc", "share_of_atoms": 0.836, "formation_energy_eV_per_atom": -0.318, "structure_is_by_analogy": true}, {"formula": "SiCH2Cl2", "space_group": "P-1", "share_of_atoms": 0.116, "formation_energy_eV_per_atom": -0.797}, {"formula": "P", "share_of_atoms": 0.039}, {"formula": "C", "share_of_atoms": 0.006}, {"formula": "SiC", "space_group": "P6_3mc", "share_of_atoms": 0.004, "formation_energy_eV_per_atom": -0.324, "structure_is_from": "the Materials Project"}], "energy_above_that_mixture_meV_per_atom": 34}, "measured": ["Measured at 100 K: a = 6.717 Å, b = 8.697 Å, c = 8.915 Å, α = 88.95°, β = 89.75° and γ = 86.67° (Inorganic Chemistry, 2013; COD 4334667). The relaxed volume is 3.0% smaller. In the measured cell, the relaxed fractional coordinates put every atom but H within 0.12 Å of its measured place, and every H within 0.22 Å. A measured place of H is often rough, above all where it was found with X-rays, which hardly see H and put it too near the atom that it is bonded to.", "Measured: volume 11.06 Å³/atom (100 K, diffraction)."], "notes_on_the_results": {"notes": ["Through its 4 Cl, Si shares no corner. Through its 3 C, each P shares a corner with 1 P (P–C–P 114°).", "The strongest bonds, judged by their lengths, form separate SiC₁₀P₄H₂₈Cl₄ groups, and the shortest contact between those is H–H at 2.21 Å. Between atoms other than H it is C–Cl at 3.57 Å.", "The formation energy is relative to diamond Si, graphite, black P (measured enthalpies usually start from red P or else from white P, which lies higher), H₂ molecules and Cl₂ molecules.", "The relaxed crystal is itself among the listed phases, one from the Materials Project, and the Materials Project or the COD lists a sample in its space group.", "No moments survive from a start with parallel spins.", "The band gap is indirect, from Γ to a point near k = (0.17, 0.45, 0.25). The least direct gap lies at a point near k = (0.18, 0.37, 0.21). Here k is in the reciprocal axes of the conventional cell."]}, "run_times": {"relaxation_and_ground_state": ["The learned potential PET-MAD, first guess at the structure, which DFT may not use (47 atoms): 28 s on 4 vCPUs (AMD EPYC).", "r²SCAN+rVV10 single point (47 atoms, 24 k-points, spin-polarised): 24 s on 16 vCPUs (Intel Xeon).", "r²SCAN+rVV10 relaxation, 2 runs (47 atoms): 23 s (90 k-points, 2 steps) and 41 s (24 k-points, 11 steps) on 16 vCPUs (Intel Xeon).", "r²SCAN+rVV10 single point with band energies, 3 runs (47 atoms, 24 k-points): from 9 s (bands at 67 k-points) to 13 s (bands at 30 k-points) on 16 vCPUs, summing to 34 s.", "Together these used 34 vCPU-minutes."]}}